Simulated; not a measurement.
{"formula": "Sr2RhN", "space_group": "P4/mmm", "property": "plasma frequency and Fermi velocity", "method": {"name": "r²SCAN+rVV10", "program": "The DFT code and BoltzTraP2 26.3.1", "known_error": "In our tests on 28 metals, its plasma frequencies missed the measured ones by 13% in the median and were mostly too high, most of all in the magnets Fe and FeSn, at 1.7 and 2.6 times the measured."}, "notes": ["BoltzTraP2 interpolated the bands from 105 irreducible k-points. The sums over the Fermi surface are at 300 K, without spin–orbit coupling. The plasma frequency is Drude's, unscreened. All electrons are taken to have one mean free path λ, which isn't calculated. Correlations that make electrons heavier are left out.", "These are the figures of the magnetic order that is given, and can change much with that order."], "structure": {"cell": {"a": 5.315, "c": 3.792}, "sites": [["Sr", "2e", 0, 0.5, 0.5], ["Rh", "1a", 0, 0, 0], ["N", "1b", 0, 0, 0.5]], "relaxed_in": "r²SCAN+rVV10", "starting_structure": "a calculated one from the Alexandria database"}, "values": {"plasma_frequency_eV": 3.35, "rms_fermi_velocity_1e5_m_per_s": 5.11, "resistivity_times_mean_free_path_1e-16_ohm_m2": 24.2, "lowest_plasma_frequency_eV": 1.69, "highest_plasma_frequency_eV": 5.29, "resistivity_times_mean_free_path_along_best_axis_1e-16_ohm_m2": 10.5, "resistivity_times_mean_free_path_along_worst_axis_1e-16_ohm_m2": 69.8}, "ground_state": {"method": "r²SCAN+rVV10", "program": "dft", "energy_above_hull_meV_per_atom": null, "magnetic_order": "antiferromagnetic"}, "notes_on_the_results": {"notes": ["The plasma frequency is 1.69 eV in the ab plane and 5.29 along c, with a root mean square of 3.35. On their own k-mesh, these sums have 0.44 states per eV and atom at the Fermi level.", "The resistivity times λ is 69.8 × 10⁻¹⁶ Ω m² in the ab plane and 10.5 along c, with a harmonic mean of 24.2.", "The remaining notes are on the crystal's structure and ground state.", "The spin density's absolute value adds up to 0.44 μB per formula unit, and the moments within atomic spheres, without their signs, to 0.09. Before it's relaxed, this state lies 2.4 meV per atom below the one without spin, and 2.4 on a finer k-mesh. DFT often gives a metal weak moments that the real one lacks, so this one's may not be real.", "The energy above the hull has no value, since the competing phases weren't searched for spins that no one atom holds, which could lower them too. The crystal's state without spin lies at least 37 meV per atom above the hull, by our list of measured and predicted phases in the same method, and perhaps much more."]}, "run_times": {"this_property": ["r²SCAN+rVV10 single point with band energies, 3 runs (8 atoms, 972 k-points, spin-polarised): from 2.5 min (bands at 105 k-points) to 3.3 min (bands at 320 k-points) on 4 vCPUs (Intel Xeon), summing to 8.3 min.", "BoltzTraP2, band interpolation and Boltzmann transport, 2 runs (8 atoms, 8 bands): 6 s (48 irreducible k-points) and 7 s (105 irreducible k-points) on 4 vCPUs (Intel Xeon).", "Together these used 34 vCPU-minutes."]}}